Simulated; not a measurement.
{"material": "amorphous Si₀.₉Y₀.₁O₁.₆₇N₀.₁₉ on GaN", "family": "amorphous insulators on GaN and silicon carbide", "design": {"channel": "GaN", "host": "Si", "guest": "Y", "share": 0.1, "nitrogen": 0.1}, "what": "one periodic stack of amorphous Si₀.₉Y₀.₁O₁.₆₇N₀.₁₉ and GaN(0001), with two interfaces", "formula": "Ga120Y4H18N128O79Si38", "method": "Quenched from the melt with the learned potential PET-MAD, and partly relaxed in r²SCAN with the channel's inner planes held. The barriers use this stack's line-up, HSE06 edges for the channel, and dielectric-dependent PBE0 edges for the vibrating glass. The channel is two mirrored halves, whose backs are capped with hydrogen and face each other across a gap.", "check_against_measurements": {"summary": "Barriers for holes were compared with 18 photoemission values from three groups, mostly of simple oxides on GaN. A change of insulator within one group's values was 0.63 eV off, against 1.03 eV for predicting no change, but among the metal oxides alone it was hardly better than predicting no change. Barriers for electrons failed the same check (1.6 eV off, no better than no change), and oxynitrides, the interface's own dipole and the other properties are unchecked.", "properties": {"barrier for holes": {"bar": "missed, with an error in a change of 0.63 eV, where 0.5 was allowed and predicting no change gives 1.03", "least_change_taken_as_resolved": "0.65 eV"}}, "failed": {"barrier for electrons": "an error in a change of 1.63 eV, against a bar of 0.50 and 1.60 for predicting no change"}}, "known_limit": "Against 12 measured cases on GaN and SiC, ten of this method's conduction edges were within about 0.8 eV, as often high as low. MgO's was about 3 eV too low, and that of an oxide of Al and Ti 1.5 eV too high. So a change in the barrier for electrons between insulators was no better than predicting none.", "caveats": ["By our own rule, a cell is partly crystallised if its cations' strongest Bragg peak is over half a perfect crystal's. Glassy ones have 0.15 to 0.4 of it, and some lie between.", "The hybrid's gaps of these glasses can miss those of real films by about 2 eV either way. Silica's is 9.9 eV against a measured 8.9 (Afanas'ev and Stesmans, 2000), and MgO's barriers on GaN are 2.3 eV for holes and 0.1 for electrons, against a measured 1.2 and 2.8 (Supardan and colleagues, 2019)."], "against_photoemission": "This very pair wasn't compared. In the check's SiO₂ on GaN, the barrier for holes is within 0.1 eV of the median of 2 series of measurements (whose values span 1.2 eV). Nitrogen moves the valence edge, and this design may miss by another amount.", "quench_ps": 13.8, "partly_crystallised": false, "strongest_bragg_peak_of_the_cations": 0.233, "barriers_ev": {"electrons": 3.623, "holes": 1.103}, "r2scan_gap_at_one_k_point_ev": 0.787, "largest_force_left_ev_angstrom": 0.111, "structure_from_learned_potential": {"lattice_angstrom": [[9.567, 5.524, 0.0], [-9.567, 5.524, 0.0], [0.0, 0.0, 46.235]], "sites_fractional": [["Ga", 0.0112, 0.5046, 0.6048], ["Ga", 0.1691, 0.8398, 0.6059], ["Ga", 0.9994, 0.001, 0.607], ["Ga", 0.1639, 0.3303, 0.6031], ["Ga", 0.3292, 0.6722, 0.609], ["Ga", 0.3345, 0.1747, 0.6059], ["Ga", 0.5067, 0.5059, 0.6011], ["Ga", 0.6742, 0.8398, 0.6072], ["Ga", 0.503, 0.0102, 0.6061], ["Ga", 0.6684, 0.3357, 0.6059], ["Ga", 0.8255, 0.6634, 0.6069], ["Ga", 0.8349, 0.1666, 0.6056], ["N", 0.1725, 0.6762, 0.5915], ["N", 0.3367, 0.0086, 0.5928], ["N", 0.1662, 0.1668, 0.5908], ["N", 0.3352, 0.5059, 0.5955], ["N", 0.5013, 0.838, 0.5956], ["N", 0.5028, 0.3388, 0.5917], ["N", 0.6661, 0.6729, 0.5904], ["N", 0.8365, 0.0025, 0.592], ["N", 0.669, 0.1688, 0.5923], ["N", 0.8392, 0.5014, 0.5942], ["N", 0.9963, 0.8305, 0.5943], ["N", 0.9988, 0.3329, 0.5913], ["Ga", 0.1678, 0.6682, 0.55], ["Ga", 0.3339, 0.0011, 0.5505], ["Ga", 0.1661, 0.1655, 0.5497], ["Ga", 0.333, 0.5015, 0.5504], ["Ga", 0.5007, 0.8341, 0.5516], ["Ga", 0.5, 0.3327, 0.5496], ["Ga", 0.6679, 0.6688, 0.5491], ["Ga", 0.8342, 0.0003, 0.5504], ["Ga", 0.6671, 0.1665, 0.5502], ["Ga", 0.8342, 0.5004, 0.551], ["Ga", 0.9994, 0.8331, 0.5512], ["Ga", 0.9987, 0.3326, 0.5496], ["N", 0.0, 0.5, 0.5368], ["N", 0.1667, 0.8333, 0.5368], ["N", 0.0, 0.0, 0.5368], ["N", 0.1667, 0.3333, 0.5368], ["N", 0.3333, 0.6667, 0.5368], ["N", 0.3333, 0.1667, 0.5368], ["N", 0.5, 0.5, 0.5368], ["N", 0.6667, 0.8333, 0.5368], ["N", 0.5, 0.0, 0.5368], ["N", 0.6667, 0.3333, 0.5368], ["N", 0.8333, 0.6667, 0.5368], ["N", 0.8333, 0.1667, 0.5368], ["Ga", 0.0, 0.5, 0.4945], ["Ga", 0.1667, 0.8333, 0.4945], ["Ga", 0.0, 0.0, 0.4945], ["Ga", 0.1667, 0.3333, 0.4945], ["Ga", 0.3333, 0.6667, 0.4945], ["Ga", 0.3333, 0.1667, 0.4945], ["Ga", 0.5, 0.5, 0.4945], ["Ga", 0.6667, 0.8333, 0.4945], ["Ga", 0.5, 0.0, 0.4945], ["Ga", 0.6667, 0.3333, 0.4945], ["Ga", 0.8333, 0.6667, 0.4945], ["Ga", 0.8333, 0.1667, 0.4945], ["N", 0.1667, 0.6667, 0.4807], ["N", 0.3333, 1.0, 0.4807], ["N", 0.1667, 0.1667, 0.4807], ["N", 0.3333, 0.5, 0.4807], ["N", 0.5, 0.8333, 0.4807], ["N", 0.5, 0.3333, 0.4807], ["N", 0.6667, 0.6667, 0.4807], ["N", 0.8333, 1.0, 0.4807], ["N", 0.6667, 0.1667, 0.4807], ["N", 0.8333, 0.5, 0.4807], ["N", 0.0, 0.8333, 0.4807], ["N", 1.0, 0.3333, 0.4807], ["Ga", 0.1667, 0.6667, 0.4383], ["Ga", 0.3333, 1.0, 0.4383], ["Ga", 0.1667, 0.1667, 0.4383], ["Ga", 0.3333, 0.5, 0.4383], ["Ga", 0.5, 0.8333, 0.4383], ["Ga", 0.5, 0.3333, 0.4383], ["Ga", 0.6667, 0.6667, 0.4383], ["Ga", 0.8333, 1.0, 0.4383], ["Ga", 0.6667, 0.1667, 0.4383], ["Ga", 0.8333, 0.5, 0.4383], ["Ga", 0.0, 0.8333, 0.4383], ["Ga", 1.0, 0.3333, 0.4383], ["N", 0.0, 0.5, 0.4245], ["N", 0.1667, 0.8333, 0.4245], ["N", 0.0, 0.0, 0.4245], ["N", 0.1667, 0.3333, 0.4245], ["N", 0.3333, 0.6667, 0.4245], ["N", 0.3333, 0.1667, 0.4245], ["N", 0.5, 0.5, 0.4245], ["N", 0.6667, 0.8333, 0.4245], ["N", 0.5, 0.0, 0.4245], ["N", 0.6667, 0.3333, 0.4245], ["N", 0.8333, 0.6667, 0.4245], ["N", 0.8333, 0.1667, 0.4245], ["Ga", 0.0, 0.5, 0.3822], ["Ga", 0.1667, 0.8333, 0.3822], ["Ga", 0.0, 0.0, 0.3822], ["Ga", 0.1667, 0.3333, 0.3822], ["Ga", 0.3333, 0.6667, 0.3822], ["Ga", 0.3333, 0.1667, 0.3822], ["Ga", 0.5, 0.5, 0.3822], ["Ga", 0.6667, 0.8333, 0.3822], ["Ga", 0.5, 0.0, 0.3822], ["Ga", 0.6667, 0.3333, 0.3822], ["Ga", 0.8333, 0.6667, 0.3822], ["Ga", 0.8333, 0.1667, 0.3822], ["N", 0.1667, 0.6667, 0.3683], ["N", 0.3333, 1.0, 0.3683], ["N", 0.1667, 0.1667, 0.3683], ["N", 0.3333, 0.5, 0.3683], ["N", 0.5, 0.8333, 0.3683], ["N", 0.5, 0.3333, 0.3683], ["N", 0.6667, 0.6667, 0.3683], ["N", 0.8333, 1.0, 0.3683], ["N", 0.6667, 0.1667, 0.3683], ["N", 0.8333, 0.5, 0.3683], ["N", 0.0, 0.8333, 0.3683], ["N", 1.0, 0.3333, 0.3683], ["H", 0.3333, 1.0, 0.3463], ["H", 0.1667, 0.1667, 0.3463], ["H", 0.3333, 0.5, 0.3463], ["H", 0.5, 0.8333, 0.3463], ["H", 0.6667, 0.6667, 0.3463], ["H", 0.6667, 0.1667, 0.3463], ["H", 0.8333, 0.5, 0.3463], ["H", 0.0, 0.8333, 0.3463], ["H", 1.0, 0.3333, 0.3463], ["Ga", 0.9948, 0.4927, 0.9965], ["Ga", 0.1705, 0.8326, 0.006], ["Ga", 0.0037, 0.9982, 0.0049], ["Ga", 0.1605, 0.3212, 0.0006], ["Ga", 0.3338, 0.6608, 0.9974], ["Ga", 0.3348, 0.1709, 0.9997], ["Ga", 0.5027, 0.514, 0.9985], ["Ga", 0.6788, 0.8343, 0.9979], ["Ga", 0.4934, 0.9908, 0.9989], ["Ga", 0.6657, 0.3271, 0.0016], ["Ga", 0.8252, 0.6548, 0.9994], ["Ga", 0.8298, 0.1607, 0.0005], ["N", 0.1644, 0.6614, 0.0126], ["N", 0.3331, 0.0038, 0.0146], ["N", 0.1706, 0.1643, 0.0161], ["N", 0.3262, 0.4936, 0.013], ["N", 0.5027, 0.8274, 0.0119], ["N", 0.5007, 0.3402, 0.0123], ["N", 0.6703, 0.6681, 0.0149], ["N", 0.8358, 0.9982, 0.0158], ["N", 0.6597, 0.1563, 0.0138], ["N", 0.8354, 0.4949, 0.0141], ["N", 0.9973, 0.8238, 0.0131], ["N", 0.9975, 0.3311, 0.0131], ["Ga", 0.1661, 0.6635, 0.0559], ["Ga", 0.3351, 0.0023, 0.0569], ["Ga", 0.1682, 0.1676, 0.0573], ["Ga", 0.3328, 0.4994, 0.0554], ["Ga", 0.501, 0.8322, 0.0548], ["Ga", 0.5001, 0.3353, 0.0554], ["Ga", 0.667, 0.6673, 0.0562], ["Ga", 0.832, 0.9992, 0.0569], ["Ga", 0.6657, 0.1647, 0.056], ["Ga", 0.8346, 0.4997, 0.0559], ["Ga", 0.998, 0.831, 0.0568], ["Ga", 0.9995, 0.3334, 0.0555], ["N", 0.0, 0.5, 0.07], ["N", 0.1667, 0.8333, 0.07], ["N", 0.0, 0.0, 0.07], ["N", 0.1667, 0.3333, 0.07], ["N", 0.3333, 0.6667, 0.07], ["N", 0.3333, 0.1667, 0.07], ["N", 0.5, 0.5, 0.07], ["N", 0.6667, 0.8333, 0.07], ["N", 0.5, 0.0, 0.07], ["N", 0.6667, 0.3333, 0.07], ["N", 0.8333, 0.6667, 0.07], ["N", 0.8333, 0.1667, 0.07], ["Ga", 0.0, 0.5, 0.1123], ["Ga", 0.1667, 0.8333, 0.1123], ["Ga", 0.0, 0.0, 0.1123], ["Ga", 0.1667, 0.3333, 0.1123], ["Ga", 0.3333, 0.6667, 0.1123], ["Ga", 0.3333, 0.1667, 0.1123], ["Ga", 0.5, 0.5, 0.1123], ["Ga", 0.6667, 0.8333, 0.1123], ["Ga", 0.5, 0.0, 0.1123], ["Ga", 0.6667, 0.3333, 0.1123], ["Ga", 0.8333, 0.6667, 0.1123], ["Ga", 0.8333, 0.1667, 0.1123], ["N", 0.1667, 0.6667, 0.1262], ["N", 0.3333, 1.0, 0.1262], ["N", 0.1667, 0.1667, 0.1262], ["N", 0.3333, 0.5, 0.1262], ["N", 0.5, 0.8333, 0.1262], ["N", 0.5, 0.3333, 0.1262], ["N", 0.6667, 0.6667, 0.1262], ["N", 0.8333, 1.0, 0.1262], ["N", 0.6667, 0.1667, 0.1262], ["N", 0.8333, 0.5, 0.1262], ["N", 0.0, 0.8333, 0.1262], ["N", 1.0, 0.3333, 0.1262], ["Ga", 0.1667, 0.6667, 0.1685], ["Ga", 0.3333, 1.0, 0.1685], ["Ga", 0.1667, 0.1667, 0.1685], ["Ga", 0.3333, 0.5, 0.1685], ["Ga", 0.5, 0.8333, 0.1685], ["Ga", 0.5, 0.3333, 0.1685], ["Ga", 0.6667, 0.6667, 0.1685], ["Ga", 0.8333, 1.0, 0.1685], ["Ga", 0.6667, 0.1667, 0.1685], ["Ga", 0.8333, 0.5, 0.1685], ["Ga", 0.0, 0.8333, 0.1685], ["Ga", 1.0, 0.3333, 0.1685], ["N", 0.0, 0.5, 0.1824], ["N", 0.1667, 0.8333, 0.1824], ["N", 0.0, 0.0, 0.1824], ["N", 0.1667, 0.3333, 0.1824], ["N", 0.3333, 0.6667, 0.1824], ["N", 0.3333, 0.1667, 0.1824], ["N", 0.5, 0.5, 0.1824], ["N", 0.6667, 0.8333, 0.1824], ["N", 0.5, 0.0, 0.1824], ["N", 0.6667, 0.3333, 0.1824], ["N", 0.8333, 0.6667, 0.1824], ["N", 0.8333, 0.1667, 0.1824], ["Ga", 0.0, 0.5, 0.2247], ["Ga", 0.1667, 0.8333, 0.2247], ["Ga", 0.0, 0.0, 0.2247], ["Ga", 0.1667, 0.3333, 0.2247], ["Ga", 0.3333, 0.6667, 0.2247], ["Ga", 0.3333, 0.1667, 0.2247], ["Ga", 0.5, 0.5, 0.2247], ["Ga", 0.6667, 0.8333, 0.2247], ["Ga", 0.5, 0.0, 0.2247], ["Ga", 0.6667, 0.3333, 0.2247], ["Ga", 0.8333, 0.6667, 0.2247], ["Ga", 0.8333, 0.1667, 0.2247], ["N", 0.1667, 0.6667, 0.2385], ["N", 0.3333, 1.0, 0.2385], ["N", 0.1667, 0.1667, 0.2385], ["N", 0.3333, 0.5, 0.2385], ["N", 0.5, 0.8333, 0.2385], ["N", 0.5, 0.3333, 0.2385], ["N", 0.6667, 0.6667, 0.2385], ["N", 0.8333, 1.0, 0.2385], ["N", 0.6667, 0.1667, 0.2385], ["N", 0.8333, 0.5, 0.2385], ["N", 0.0, 0.8333, 0.2385], ["N", 1.0, 0.3333, 0.2385], ["H", 0.3333, 1.0, 0.2606], ["H", 0.1667, 0.1667, 0.2606], ["H", 0.3333, 0.5, 0.2606], ["H", 0.5, 0.8333, 0.2606], ["H", 0.6667, 0.6667, 0.2606], ["H", 0.6667, 0.1667, 0.2606], ["H", 0.8333, 0.5, 0.2606], ["H", 0.0, 0.8333, 0.2606], ["H", 1.0, 0.3333, 0.2606], ["O", 0.4041, 0.9354, 0.9637], ["O", 0.533, 0.0264, 0.8841], ["O", 0.0718, 0.8082, 0.8859], ["Si", 0.1277, 0.4226, 0.7586], ["Si", 0.4793, 0.6334, 0.8863], ["Si", 0.6069, 0.9484, 0.8671], ["Si", 0.9012, 0.0097, 0.8561], ["O", 0.3137, 0.1774, 0.9594], ["O", 0.06, 0.5686, 0.8208], ["O", 0.1414, 0.3228, 0.7343], ["Si", 0.706, 0.7715, 0.7628], ["Si", 0.8735, 0.0186, 0.9497], ["O", 0.7272, 0.8386, 0.6444], ["Si", 0.1363, 0.1415, 0.9396], ["O", 0.9813, 0.345, 0.6813], ["O", 0.7307, 0.6013, 0.6413], ["O", 0.1928, 0.116, 0.7443], ["Si", 0.8407, 0.1932, 0.6774], ["Si", 0.9285, 0.4544, 0.9225], ["N", 0.3961, 0.9009, 0.7536], ["O", 0.1215, 0.131, 0.7972], ["O", 0.6004, 0.9726, 0.8336], ["N", 0.5604, 0.7612, 0.7768], ["N", 0.7854, 0.0311, 0.8786], ["O", 0.2909, 0.8061, 0.8051], ["Si", 0.2522, 0.8493, 0.7733], ["O", 0.4993, 0.6131, 0.9654], ["O", 0.3262, 0.5681, 0.8994], ["O", 0.6791, 0.6136, 0.8117], ["O", 0.6055, 0.3149, 0.7443], ["O", 0.784, 0.7279, 0.692], ["O", 0.5306, 0.7833, 0.8716], ["Si", 0.9727, 0.5881, 0.7523], ["O", 0.1374, 0.2943, 0.6439], ["Si", 0.3546, 0.4842, 0.8326], ["Si", 0.1677, 0.1643, 0.6577], ["O", 0.2859, 0.8205, 0.9148], ["O", 0.7727, 0.5992, 0.962], ["O", 0.2325, 0.7274, 0.8614], ["O", 0.3166, 0.2025, 0.6441], ["N", 0.9378, 0.3179, 0.9085], ["O", 0.8512, 0.0943, 0.7017], ["Si", 0.8434, 0.2038, 0.8845], ["Si", 0.6936, 0.4526, 0.9451], ["O", 0.791, 0.2556, 0.8578], ["Si", 0.5252, 0.3258, 0.7163], ["N", 0.7428, 0.8524, 0.9573], ["O", 0.3919, 0.3468, 0.7222], ["O", 0.0171, 0.0195, 0.9654], ["Si", 0.4002, 0.2678, 0.93], ["Y", 0.1782, 0.4438, 0.9296], ["Si", 0.372, 0.8095, 0.942], ["O", 0.946, 0.725, 0.8217], ["O", 0.2617, 0.4955, 0.6794], ["O", 0.2077, 0.841, 0.6443], ["O", 0.6147, 0.2904, 0.6427], ["O", 0.8281, 0.1261, 0.9622], ["N", 0.6578, 0.2232, 0.8011], ["O", 0.5875, 0.9582, 0.7108], ["O", 0.41, 0.7082, 0.711], ["Si", 0.7547, 0.6098, 0.7164], ["Y", 0.7796, 0.2919, 0.7619], ["O", 0.5349, 0.4171, 0.9371], ["O", 0.2789, 0.6562, 0.9583], ["Si", 0.5949, 0.7302, 0.941], ["N", 0.2718, 0.5668, 0.7647], ["O", 0.1144, 0.5181, 0.6379], ["O", 0.6003, 0.6594, 0.91], ["Si", 0.2207, 0.6804, 0.8286], ["O", 0.8416, 0.837, 0.7841], ["Si", 0.1629, 0.7337, 0.892], ["Si", 0.5705, 0.1842, 0.6686], ["Si", 0.3412, 0.8702, 0.6623], ["Si", 0.7359, 0.0013, 0.7262], ["O", 0.5268, 0.621, 0.6686], ["O", 0.6418, 0.4673, 0.7001], ["O", 0.5138, 0.8154, 0.9316], ["O", 0.816, 0.8605, 0.8403], ["O", 0.7082, 0.2104, 0.6859], ["O", 0.2667, 0.2808, 0.9176], ["Si", 0.41, 0.6188, 0.7841], ["Si", 0.1406, 0.9775, 0.887], ["O", 0.0422, 0.3167, 0.7868], ["Y", 0.5664, 0.9769, 0.7902], ["O", 0.2186, 0.9676, 0.7835], ["O", 0.0427, 0.023, 0.8692], ["O", 0.2917, 0.0366, 0.8702], ["O", 0.7579, 0.8737, 0.7345], ["Si", 0.9113, 0.5662, 0.8144], ["O", 0.3298, 0.6181, 0.8236], ["O", 0.9803, 0.0989, 0.9226], ["O", 0.9483, 0.14, 0.833], ["O", 0.7893, 0.4635, 0.9171], ["O", 0.4585, 0.5236, 0.8594], ["O", 0.5447, 0.232, 0.8537], ["O", 0.3902, 0.2433, 0.7851], ["O", 0.0638, 0.5804, 0.9052], ["Si", 0.1185, 0.4158, 0.6621], ["O", 0.6842, 0.6245, 0.7468], ["O", 0.204, 0.3453, 0.8339], ["O", 0.1495, 0.285, 0.9614], ["O", 0.4823, 0.0215, 0.6507], ["O", 0.8961, 0.6051, 0.7236], ["O", 0.1145, 0.7299, 0.7575], ["O", 0.0069, 0.4576, 0.7447], ["Si", 0.8185, 0.7578, 0.8155], ["O", 0.3801, 0.7429, 0.6535], ["Si", 0.0799, 0.2348, 0.8122], ["Si", 0.4564, 0.1193, 0.8791], ["Si", 0.6979, 0.7006, 0.6622], ["O", 0.9897, 0.4737, 0.9558], ["O", 0.4227, 0.4902, 0.8007], ["Si", 0.6901, 0.278, 0.8355], ["Y", 0.5952, 0.416, 0.7894], ["O", 0.6731, 0.3176, 0.9628], ["O", 0.166, 0.1842, 0.6915], ["O", 0.1593, 0.0231, 0.9202], ["O", 0.0413, 0.0224, 0.6453], ["O", 0.7784, 0.4516, 0.8335], ["O", 0.7391, 0.0808, 0.7557], ["O", 0.4739, 0.1959, 0.6931], ["Si", 0.4266, 0.86, 0.7215], ["Si", 0.223, 0.2441, 0.7238], ["N", 0.8594, 0.5186, 0.7797], ["Si", 0.4027, 0.6442, 0.68], ["Si", 0.2392, 0.1199, 0.7782], ["O", 0.4619, 0.1944, 0.9093], ["O", 0.3296, 0.8783, 0.6962], ["O", 0.8259, 0.147, 0.6444]]}, "structure_after_r2scan": {"lattice_angstrom": [[9.567, 5.524, 0.0], [-9.567, 5.524, 0.0], [0.0, 0.0, 46.235]], "sites_fractional": [["Ga", 0.0084, 0.5032, 0.6057], ["Ga", 0.1664, 0.8381, 0.6062], ["Ga", 0.9992, 0.0013, 0.6072], ["Ga", 0.1654, 0.332, 0.6042], ["Ga", 0.3317, 0.673, 0.6091], ["Ga", 0.3338, 0.1761, 0.6066], ["Ga", 0.5189, 0.5105, 0.6066], ["Ga", 0.6729, 0.8402, 0.607], ["Ga", 0.5007, 0.0095, 0.6071], ["Ga", 0.6639, 0.3317, 0.6065], ["Ga", 0.8173, 0.6606, 0.6065], ["Ga", 0.8344, 0.1664, 0.6063], ["N", 0.1716, 0.6737, 0.5921], ["N", 0.3348, 0.0083, 0.5931], ["N", 0.1655, 0.1676, 0.591], ["N", 0.34, 0.5067, 0.5971], ["N", 0.5005, 0.8394, 0.5956], ["N", 0.5019, 0.3399, 0.5922], ["N", 0.6666, 0.6765, 0.5893], ["N", 0.8361, 0.0029, 0.5922], ["N", 0.6675, 0.1673, 0.5925], ["N", 0.8355, 0.5005, 0.595], ["N", 0.9929, 0.8281, 0.5947], ["N", 0.9994, 0.3333, 0.5917], ["Ga", 0.1679, 0.6679, 0.5504], ["Ga", 0.334, 0.0016, 0.5509], ["Ga", 0.1663, 0.166, 0.55], ["Ga", 0.3353, 0.5018, 0.5516], ["Ga", 0.5006, 0.8343, 0.5517], ["Ga", 0.4996, 0.3339, 0.5504], ["Ga", 0.6666, 0.6681, 0.549], ["Ga", 0.834, 0.0002, 0.5507], ["Ga", 0.6668, 0.1664, 0.5506], ["Ga", 0.8337, 0.5001, 0.5513], ["Ga", 0.9986, 0.8327, 0.5514], ["Ga", 0.999, 0.3324, 0.5501], ["N", 0.0, 0.5, 0.5368], ["N", 0.1667, 0.8333, 0.5368], ["N", 0.0, 0.0, 0.5368], ["N", 0.1667, 0.3333, 0.5368], ["N", 0.3333, 0.6667, 0.5368], ["N", 0.3333, 0.1667, 0.5368], ["N", 0.5, 0.5, 0.5368], ["N", 0.6667, 0.8333, 0.5368], ["N", 0.5, 0.0, 0.5368], ["N", 0.6667, 0.3333, 0.5368], ["N", 0.8333, 0.6667, 0.5368], ["N", 0.8333, 0.1667, 0.5368], ["Ga", 0.0, 0.5, 0.4945], ["Ga", 0.1667, 0.8333, 0.4945], ["Ga", 0.0, 0.0, 0.4945], ["Ga", 0.1667, 0.3333, 0.4945], ["Ga", 0.3333, 0.6667, 0.4945], ["Ga", 0.3333, 0.1667, 0.4945], ["Ga", 0.5, 0.5, 0.4945], ["Ga", 0.6667, 0.8333, 0.4945], ["Ga", 0.5, 0.0, 0.4945], ["Ga", 0.6667, 0.3333, 0.4945], ["Ga", 0.8333, 0.6667, 0.4945], ["Ga", 0.8333, 0.1667, 0.4945], ["N", 0.1667, 0.6667, 0.4807], ["N", 0.3333, 1.0, 0.4807], ["N", 0.1667, 0.1667, 0.4807], ["N", 0.3333, 0.5, 0.4807], ["N", 0.5, 0.8333, 0.4807], ["N", 0.5, 0.3333, 0.4807], ["N", 0.6667, 0.6667, 0.4807], ["N", 0.8333, 1.0, 0.4807], ["N", 0.6667, 0.1667, 0.4807], ["N", 0.8333, 0.5, 0.4807], ["N", 0.0, 0.8333, 0.4807], ["N", 1.0, 0.3333, 0.4807], ["Ga", 0.1667, 0.6667, 0.4383], ["Ga", 0.3333, 1.0, 0.4383], ["Ga", 0.1667, 0.1667, 0.4383], ["Ga", 0.3333, 0.5, 0.4383], ["Ga", 0.5, 0.8333, 0.4383], ["Ga", 0.5, 0.3333, 0.4383], ["Ga", 0.6667, 0.6667, 0.4383], ["Ga", 0.8333, 1.0, 0.4383], ["Ga", 0.6667, 0.1667, 0.4383], ["Ga", 0.8333, 0.5, 0.4383], ["Ga", 0.0, 0.8333, 0.4383], ["Ga", 1.0, 0.3333, 0.4383], ["N", 0.0, 0.5, 0.4245], ["N", 0.1667, 0.8333, 0.4245], ["N", 0.0, 0.0, 0.4245], ["N", 0.1667, 0.3333, 0.4245], ["N", 0.3333, 0.6667, 0.4245], ["N", 0.3333, 0.1667, 0.4245], ["N", 0.5, 0.5, 0.4245], ["N", 0.6667, 0.8333, 0.4245], ["N", 0.5, 0.0, 0.4245], ["N", 0.6667, 0.3333, 0.4245], ["N", 0.8333, 0.6667, 0.4245], ["N", 0.8333, 0.1667, 0.4245], ["Ga", 0.0, 0.5, 0.3822], ["Ga", 0.1667, 0.8333, 0.3822], ["Ga", 0.0, 0.0, 0.3822], ["Ga", 0.1667, 0.3333, 0.3822], ["Ga", 0.3333, 0.6667, 0.3822], ["Ga", 0.3333, 0.1667, 0.3822], ["Ga", 0.5, 0.5, 0.3822], ["Ga", 0.6667, 0.8333, 0.3822], ["Ga", 0.5, 0.0, 0.3822], ["Ga", 0.6667, 0.3333, 0.3822], ["Ga", 0.8333, 0.6667, 0.3822], ["Ga", 0.8333, 0.1667, 0.3822], ["N", 0.1667, 0.6667, 0.3683], ["N", 0.3333, 1.0, 0.3683], ["N", 0.1667, 0.1667, 0.3683], ["N", 0.3333, 0.5, 0.3683], ["N", 0.5, 0.8333, 0.3683], ["N", 0.5, 0.3333, 0.3683], ["N", 0.6667, 0.6667, 0.3683], ["N", 0.8333, 1.0, 0.3683], ["N", 0.6667, 0.1667, 0.3683], ["N", 0.8333, 0.5, 0.3683], ["N", 0.0, 0.8333, 0.3683], ["N", 1.0, 0.3333, 0.3683], ["H", 0.3333, 1.0, 0.3463], ["H", 0.1667, 0.1667, 0.3463], ["H", 0.3333, 0.5, 0.3463], ["H", 0.5, 0.8333, 0.3463], ["H", 0.6667, 0.6667, 0.3463], ["H", 0.6667, 0.1667, 0.3463], ["H", 0.8333, 0.5, 0.3463], ["H", 0.0, 0.8333, 0.3463], ["H", 1.0, 0.3333, 0.3463], ["Ga", 0.9954, 0.4934, 0.9965], ["Ga", 0.1837, 0.8353, 0.0012], ["Ga", 0.0034, 0.9952, 0.0049], ["Ga", 0.1606, 0.3206, 0.0009], ["Ga", 0.3318, 0.6536, 0.9974], ["Ga", 0.3342, 0.1718, 0.0002], ["Ga", 0.505, 0.5147, 0.9993], ["Ga", 0.6775, 0.8333, 0.9979], ["Ga", 0.4866, 0.9864, 0.0002], ["Ga", 0.6653, 0.3267, 0.0015], ["Ga", 0.8275, 0.6553, 0.9997], ["Ga", 0.8299, 0.1603, 0.0012], ["N", 0.1648, 0.6598, 0.0126], ["N", 0.3352, 0.0085, 0.0156], ["N", 0.169, 0.1627, 0.0162], ["N", 0.3271, 0.4905, 0.0138], ["N", 0.5008, 0.8258, 0.012], ["N", 0.5008, 0.3403, 0.0125], ["N", 0.6731, 0.67, 0.0154], ["N", 0.836, 0.9968, 0.0159], ["N", 0.658, 0.1546, 0.0135], ["N", 0.835, 0.4934, 0.0141], ["N", 0.0043, 0.8233, 0.0119], ["N", 0.9977, 0.3312, 0.0132], ["Ga", 0.1658, 0.6645, 0.0552], ["Ga", 0.3338, 0.0018, 0.057], ["Ga", 0.1679, 0.1672, 0.0573], ["Ga", 0.3326, 0.4992, 0.0557], ["Ga", 0.5005, 0.8317, 0.0548], ["Ga", 0.4998, 0.3352, 0.0554], ["Ga", 0.6674, 0.6677, 0.0564], ["Ga", 0.8322, 0.999, 0.0569], ["Ga", 0.6652, 0.1645, 0.0559], ["Ga", 0.8347, 0.4996, 0.0558], ["Ga", 0.0002, 0.8304, 0.0556], ["Ga", 0.9998, 0.334, 0.0555], ["N", 0.0, 0.5, 0.07], ["N", 0.1667, 0.8333, 0.07], ["N", 0.0, 0.0, 0.07], ["N", 0.1667, 0.3333, 0.07], ["N", 0.3333, 0.6667, 0.07], ["N", 0.3333, 0.1667, 0.07], ["N", 0.5, 0.5, 0.07], ["N", 0.6667, 0.8333, 0.07], ["N", 0.5, 0.0, 0.07], ["N", 0.6667, 0.3333, 0.07], ["N", 0.8333, 0.6667, 0.07], ["N", 0.8333, 0.1667, 0.07], ["Ga", 0.0, 0.5, 0.1123], ["Ga", 0.1667, 0.8333, 0.1123], ["Ga", 0.0, 0.0, 0.1123], ["Ga", 0.1667, 0.3333, 0.1123], ["Ga", 0.3333, 0.6667, 0.1123], ["Ga", 0.3333, 0.1667, 0.1123], ["Ga", 0.5, 0.5, 0.1123], ["Ga", 0.6667, 0.8333, 0.1123], ["Ga", 0.5, 0.0, 0.1123], ["Ga", 0.6667, 0.3333, 0.1123], ["Ga", 0.8333, 0.6667, 0.1123], ["Ga", 0.8333, 0.1667, 0.1123], ["N", 0.1667, 0.6667, 0.1262], ["N", 0.3333, 1.0, 0.1262], ["N", 0.1667, 0.1667, 0.1262], ["N", 0.3333, 0.5, 0.1262], ["N", 0.5, 0.8333, 0.1262], ["N", 0.5, 0.3333, 0.1262], ["N", 0.6667, 0.6667, 0.1262], ["N", 0.8333, 1.0, 0.1262], ["N", 0.6667, 0.1667, 0.1262], ["N", 0.8333, 0.5, 0.1262], ["N", 0.0, 0.8333, 0.1262], ["N", 1.0, 0.3333, 0.1262], ["Ga", 0.1667, 0.6667, 0.1685], ["Ga", 0.3333, 1.0, 0.1685], ["Ga", 0.1667, 0.1667, 0.1685], ["Ga", 0.3333, 0.5, 0.1685], ["Ga", 0.5, 0.8333, 0.1685], ["Ga", 0.5, 0.3333, 0.1685], ["Ga", 0.6667, 0.6667, 0.1685], ["Ga", 0.8333, 1.0, 0.1685], ["Ga", 0.6667, 0.1667, 0.1685], ["Ga", 0.8333, 0.5, 0.1685], ["Ga", 0.0, 0.8333, 0.1685], ["Ga", 1.0, 0.3333, 0.1685], ["N", 0.0, 0.5, 0.1824], ["N", 0.1667, 0.8333, 0.1824], ["N", 0.0, 0.0, 0.1824], ["N", 0.1667, 0.3333, 0.1824], ["N", 0.3333, 0.6667, 0.1824], ["N", 0.3333, 0.1667, 0.1824], ["N", 0.5, 0.5, 0.1824], ["N", 0.6667, 0.8333, 0.1824], ["N", 0.5, 0.0, 0.1824], ["N", 0.6667, 0.3333, 0.1824], ["N", 0.8333, 0.6667, 0.1824], ["N", 0.8333, 0.1667, 0.1824], ["Ga", 0.0, 0.5, 0.2247], ["Ga", 0.1667, 0.8333, 0.2247], ["Ga", 0.0, 0.0, 0.2247], ["Ga", 0.1667, 0.3333, 0.2247], ["Ga", 0.3333, 0.6667, 0.2247], ["Ga", 0.3333, 0.1667, 0.2247], ["Ga", 0.5, 0.5, 0.2247], ["Ga", 0.6667, 0.8333, 0.2247], ["Ga", 0.5, 0.0, 0.2247], ["Ga", 0.6667, 0.3333, 0.2247], ["Ga", 0.8333, 0.6667, 0.2247], ["Ga", 0.8333, 0.1667, 0.2247], ["N", 0.1667, 0.6667, 0.2385], ["N", 0.3333, 1.0, 0.2385], ["N", 0.1667, 0.1667, 0.2385], ["N", 0.3333, 0.5, 0.2385], ["N", 0.5, 0.8333, 0.2385], ["N", 0.5, 0.3333, 0.2385], ["N", 0.6667, 0.6667, 0.2385], ["N", 0.8333, 1.0, 0.2385], ["N", 0.6667, 0.1667, 0.2385], ["N", 0.8333, 0.5, 0.2385], ["N", 0.0, 0.8333, 0.2385], ["N", 1.0, 0.3333, 0.2385], ["H", 0.3333, 1.0, 0.2606], ["H", 0.1667, 0.1667, 0.2606], ["H", 0.3333, 0.5, 0.2606], ["H", 0.5, 0.8333, 0.2606], ["H", 0.6667, 0.6667, 0.2606], ["H", 0.6667, 0.1667, 0.2606], ["H", 0.8333, 0.5, 0.2606], ["H", 0.0, 0.8333, 0.2606], ["H", 1.0, 0.3333, 0.2606], ["O", 0.3431, 0.8881, 0.9692], ["O", 0.5223, 0.0221, 0.885], ["O", 0.0591, 0.8005, 0.8859], ["Si", 0.1128, 0.4146, 0.7593], ["Si", 0.4604, 0.6259, 0.8876], ["Si", 0.591, 0.9399, 0.8676], ["Si", 0.8858, 0.0, 0.8561], ["O", 0.3067, 0.1698, 0.9594], ["O", 0.0481, 0.5641, 0.8214], ["O", 0.1307, 0.3136, 0.736], ["Si", 0.687, 0.7588, 0.7621], ["Si", 0.8693, 0.021, 0.9496], ["O", 0.7088, 0.826, 0.6448], ["Si", 0.1317, 0.1351, 0.94], ["O", 0.9694, 0.3304, 0.6833], ["O", 0.6728, 0.5747, 0.6381], ["O", 0.1786, 0.1055, 0.7452], ["Si", 0.828, 0.182, 0.678], ["Si", 0.911, 0.4472, 0.9224], ["N", 0.3803, 0.9043, 0.7543], ["O", 0.1108, 0.1308, 0.7982], ["O", 0.5804, 0.9585, 0.8341], ["N", 0.5445, 0.7508, 0.7772], ["N", 0.7698, 0.0201, 0.8792], ["O", 0.2792, 0.8022, 0.8053], ["Si", 0.235, 0.8444, 0.7739], ["O", 0.4989, 0.6211, 0.968], ["O", 0.3091, 0.5602, 0.9015], ["O", 0.6638, 0.6022, 0.812], ["O", 0.5941, 0.3027, 0.7446], ["O", 0.7709, 0.7088, 0.6896], ["O", 0.5099, 0.7764, 0.8738], ["Si", 0.9593, 0.5787, 0.7525], ["O", 0.1305, 0.293, 0.6447], ["Si", 0.3395, 0.4785, 0.8333], ["Si", 0.16, 0.1617, 0.6584], ["O", 0.2641, 0.8033, 0.916], ["O", 0.7592, 0.5939, 0.9633], ["O", 0.2225, 0.721, 0.8617], ["O", 0.309, 0.2007, 0.6447], ["N", 0.9109, 0.304, 0.9096], ["O", 0.8333, 0.0791, 0.7018], ["Si", 0.8233, 0.1922, 0.8849], ["Si", 0.6816, 0.4503, 0.9455], ["O", 0.7753, 0.2443, 0.8578], ["Si", 0.513, 0.3135, 0.7169], ["N", 0.7369, 0.8555, 0.9569], ["O", 0.3809, 0.3359, 0.7235], ["O", 0.0103, 0.0176, 0.9655], ["Si", 0.393, 0.2634, 0.9302], ["Y", 0.1496, 0.4164, 0.9279], ["Si", 0.3399, 0.782, 0.9435], ["O", 0.9309, 0.718, 0.8218], ["O", 0.2429, 0.4906, 0.6817], ["O", 0.1975, 0.8411, 0.6446], ["O", 0.6046, 0.2843, 0.6429], ["O", 0.8266, 0.1286, 0.963], ["N", 0.6482, 0.2157, 0.8016], ["O", 0.5701, 0.9533, 0.7111], ["O", 0.3862, 0.7056, 0.7129], ["Si", 0.7407, 0.597, 0.7159], ["Y", 0.7702, 0.281, 0.7631], ["O", 0.5219, 0.4147, 0.9382], ["O", 0.259, 0.6264, 0.9586], ["Si", 0.5838, 0.7335, 0.9421], ["N", 0.2534, 0.5595, 0.7664], ["O", 0.092, 0.5103, 0.6404], ["O", 0.5819, 0.6573, 0.9116], ["Si", 0.209, 0.6758, 0.8285], ["O", 0.8233, 0.8247, 0.7832], ["Si", 0.1465, 0.722, 0.8916], ["Si", 0.5607, 0.1783, 0.6689], ["Si", 0.3296, 0.8677, 0.6627], ["Si", 0.7172, 0.989, 0.7263], ["O", 0.507, 0.616, 0.6725], ["O", 0.6283, 0.4533, 0.7], ["O", 0.4966, 0.8173, 0.9362], ["O", 0.8009, 0.8529, 0.8396], ["O", 0.6986, 0.2048, 0.6859], ["O", 0.2581, 0.2711, 0.9174], ["Si", 0.3937, 0.6095, 0.7847], ["Si", 0.1271, 0.9694, 0.8872], ["O", 0.0229, 0.3094, 0.7876], ["Y", 0.5498, 0.9677, 0.7908], ["O", 0.1924, 0.9546, 0.7854], ["O", 0.0268, 0.0137, 0.8699], ["O", 0.2807, 0.033, 0.8712], ["O", 0.7341, 0.8569, 0.7332], ["Si", 0.8987, 0.5599, 0.8146], ["O", 0.3197, 0.615, 0.8239], ["O", 0.9795, 0.1062, 0.9231], ["O", 0.9342, 0.1333, 0.8339], ["O", 0.776, 0.4643, 0.9173], ["O", 0.4404, 0.5172, 0.8607], ["O", 0.5338, 0.2273, 0.8541], ["O", 0.3764, 0.2293, 0.7863], ["O", 0.0452, 0.5672, 0.904], ["Si", 0.1032, 0.4087, 0.6635], ["O", 0.6678, 0.6125, 0.7459], ["O", 0.1857, 0.3435, 0.8352], ["O", 0.1497, 0.2827, 0.9621], ["O", 0.4739, 0.016, 0.6509], ["O", 0.8831, 0.5966, 0.7237], ["O", 0.1006, 0.7205, 0.7581], ["O", 0.9926, 0.4483, 0.7447], ["Si", 0.8023, 0.7483, 0.815], ["O", 0.3654, 0.7377, 0.6546], ["Si", 0.0645, 0.2309, 0.8131], ["Si", 0.4461, 0.115, 0.8794], ["Si", 0.6702, 0.6858, 0.6626], ["O", 0.9737, 0.4681, 0.9557], ["O", 0.4057, 0.4798, 0.8015], ["Si", 0.6788, 0.2733, 0.8357], ["Y", 0.5804, 0.4057, 0.789], ["O", 0.6602, 0.3135, 0.9627], ["O", 0.1566, 0.179, 0.6923], ["O", 0.1453, 0.0116, 0.9208], ["O", 0.0333, 0.0207, 0.6457], ["O", 0.7697, 0.4459, 0.8345], ["O", 0.7245, 0.0671, 0.7562], ["O", 0.4613, 0.1847, 0.6934], ["Si", 0.4089, 0.8606, 0.7223], ["Si", 0.2115, 0.2352, 0.7249], ["N", 0.8463, 0.5102, 0.78], ["Si", 0.3816, 0.64, 0.6823], ["Si", 0.223, 0.1103, 0.7793], ["O", 0.4568, 0.1912, 0.91], ["O", 0.3147, 0.879, 0.6964], ["O", 0.8155, 0.1387, 0.6447]]}, "definitions": "The barrier for holes is the channel's valence edge less the insulator's, and that for electrons is the insulator's conduction edge less the channel's. By our own rule, the glass's valence edge passes over one filled level for every 20 anions, which in oxides usually puts it 0.2 to 0.7 eV under the highest, and with nitrogen can put it further. Its conduction edge passes over up to as many empty levels that are spread over fewer than ten atoms.", "run_times": ["r²SCAN and HSE06 on the channel's crystal (4 atoms): 11 s on 16 vCPUs (Intel Xeon).", "melt, quench and vibrations of the glass with PET-MAD, 6 runs (114 atoms): 2,465 to 4,131 s each on 4 vCPUs (AMD EPYC).", "r²SCAN relaxation of the glass in the DFT code, 6 runs (114 atoms): 252 to 622 s each on 16 vCPUs (Intel Xeon).", "levels of the glass in the DFT code, once with HSE06 and twice with dielectric-dependent PBE0, 6 runs (114 atoms): 255 to 846 s each on 16 vCPUs (Intel Xeon).", "melt and quench of the insulator on the channel with PET-MAD, 10 runs (297 atoms): 1,230 to 1,761 s each on 16 vCPUs (AMD EPYC).", "r²SCAN relaxation of the stack in the DFT code, 10 runs (387 atoms): 544 to 1,233 s each on 16 vCPUs (Intel Xeon)."]}